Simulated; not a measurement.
{"step": "Ir(cyclo[C(CHCH3)CHCHCHCH])* → Ir* + cyclo[C(CHCH3)CHCHCHCH]*", "face": "IrAl(110)", "about": "Part of a network of reactions for the thermal atomic layer deposition of IrAl on itself. The slab was cut from the crystal at rev-vdW-DF2's lattice (a = 3.006 Å), and is 6.5 Å thick, with its lowest 50% of atoms held and Al and Ir outermost. In rev-vdW-DF2 it had the lowest surface energy, by only 1 to 3%, of 8 endings of 5 low-index faces that aren't polar, each in its smallest cell, at chemical potentials midway between those of the film's equilibria with its two neighbouring solids. In rev-vdW-DF2's tests of this slab with Cl, CO and an adatom, a finer k-mesh than the energies' moved an energy of adsorption by up to 0.04 eV (2.2%), a wider cell (where the site was the same) by 0.02 eV (1.0%), and more held layers by 0.08 eV (4.1%), where the percentages are of those energies' mean size.", "method": "Plane-wave PAW DFT in our DFT code. rev-vdW-DF2 made the structures and vibrations, from starts that learned potentials proposed, and r²SCAN+rVV10, optB88-vdW and RPBE are single points on those structures. optB88-vdW is close kin to rev-vdW-DF2, so their agreement shows little, and RPBE has no dispersion, so it binds large fragments too weakly. A star marks what is adsorbed. Each fragment is alone in its cell on a clean face, where a film that grows is crowded and rough. Energies are electronic, with no zero-point energy unless they say so. The slab is Al32Ir32, with its lowest 32 atoms held, in a cell of 1.02 nm² by 22.5 Å, with a dipole correction. Its k-mesh is 2×2 shifted for structures and 3×3 for energies, which are extrapolated from a Gaussian smearing of 0.2 eV. Each energy had a search for lower electronic states. rev-vdW-DF2's also tested for a magnet, and the other methods have spin only where it found one. Wavenumbers are with the slab held still, so by the reduced mass the stretch of a bond to one of its atoms is too low, by up to about half where that atom is much the lighter. Reactants and products are each at their lowest found, and apart, from runs that aren't among those timed here. Atoms count as bonded within 1.22 times the sum of their covalent radii plus 0.1 Å, and hollows of different stacking aren't told apart.", "search": "The learned potential PET-MAD began 32 scans, and refined the lowest, which it also tried at 24 other places. Another learned potential climbed from 32 copies of the lowest tops. DFT tried 3 of the lowest paths, and a lower one may exist. Moves between sites and conformers are taken to be faster than the step. One calculator jumped between all these structures, which is the likely cause of any warning on its trajectory's energy.", "known_errors": ["Against 15 barriers of small molecules on Ru, Rh, Ir and NiAl, derived from measurements (three are those of functionals that match molecular beams, one of them RPBE), the mean absolute error was 0.41 eV (46% of the mean size) in rev-vdW-DF2, 0.50 (55%) in r²SCAN+rVV10, 0.35 (39%) in optB88-vdW and 0.16 (18%) in RPBE. On average rev-vdW-DF2 put the 7 from the gas 0.56 eV (77%) too low, the 5 splittings on the surface 0.29 eV (31%) too low and the 3 recombinations 0.28 eV (22%) too high. In rev-vdW-DF2, 29 differences between them of over 0.2 eV (0.87 on average) were 58% off, and 86% had the right sign. So rev-vdW-DF2 missed our pass mark (0.2 eV and 25%, with differences under 50% off and 85% right in sign). RPBE met it. Trends between faces are barely tested. No measured case had a halogen, a precursor or a large ligand, or was on Mo or a silicide.", "In all 26 whole reactions that were checked against tabulated enthalpies (of metal halides, carbonyls and RuO₄), all four methods put the way from the gaseous precursor to the film too far uphill, by a mean 1.6 to 1.9 eV a molecule (47% to 57% of the mean size). Their spread doesn't show this error, and how it's shared among the steps is unknown.", "A random 162 steps were searched again on PET-MAD alone, about three times as hard and from another seed. In rev-vdW-DF2 its top was over 0.1 eV lower (about 14% of a typical barrier) in 24, and that much higher in 11. Only 10 of the lower ones were converged saddles that lead to the products, and those were at most 0.5 eV lower.", "As a test of the program alone, VASP made r²SCAN+rVV10 single points on the same structures for 1099 steps of smaller fragments without spin. Its barriers differed from our DFT code's by a mean 0.004 eV (0.6% of their mean size), and by at most 0.03."], "outcome": "The top is a saddle that was converged on DFT's forces, with a negative curvature along its mode. DFT relaxations from its two sides gave the structures before and after it. Those could stop at 0.05 eV/Å, so either may be a shelf and no true minimum.", "top_above_the_reactants_eV": {"rev-vdW-DF2": 1.45, "r²SCAN+rVV10": 1.61, "optB88-vdW": 1.29, "RPBE": 1.75, "range": "0.46 eV, 30% of their mean size (0.32 eV without RPBE)"}, "reaction_energy_eV": {"rev-vdW-DF2": 0.77, "r²SCAN+rVV10": 0.91, "optB88-vdW": 0.64, "RPBE": 0.82, "range": "0.27 eV, 34% of their mean size (0.27 eV without RPBE)", "signs": "agree"}, "rates": {"about": "By transition-state theory, at kT/h over the highest in free energy of the top and the two sides, with no tunnelling, diffusion or count of equivalent paths. Where two fragments meet, a constant is per site, and is to be multiplied by both coverages. The adsorbate's atoms vibrate harmonically on a rigid slab, with imaginary modes and those under 50 cm⁻¹ raised to that, which understates the entropy of what is loosely bound.", "°C": [200, 300, 400], "forward": {"rev-vdW-DF2_zero_point_change_to_the_top_eV": -0.07, "rev-vdW-DF2_prefactor_over_the_top_at_300_°C_per_s": "1.6e+13", "log10_rate_constant_per_s": {"rev-vdW-DF2": [-1.6, 1.0, 2.9], "r²SCAN+rVV10": [-3.3, -0.4, 1.7], "optB88-vdW": [0.1, 2.4, 4.1], "RPBE": [-4.7, -1.5, 0.7], "range": [4.8, 3.9, 3.4], "range_without_RPBE": [3.4, 2.8, 2.4]}}, "backward": {"rev-vdW-DF2_zero_point_change_to_the_top_eV": -0.07, "rev-vdW-DF2_prefactor_over_the_top_at_300_°C_per_s": "1.9e+12", "log10_rate_constant_per_s": {"rev-vdW-DF2": [5.7, 6.9, 7.7], "r²SCAN+rVV10": [5.5, 6.7, 7.5], "optB88-vdW": [6.0, 7.1, 7.9], "RPBE": [3.0, 4.7, 5.8], "range": [3.0, 2.4, 2.1], "range_without_RPBE": [0.5, 0.4, 0.4]}}}, "in_rev-vdW-DF2": {"apart": {"Ir(cyclo[C(CHCH3)CHCHCHCH])*": "Ir to 1 Al and 2 Ir; C to 1 Ir (×4)", "Ir*": "Ir to 2 Al and 2 Ir", "cyclo[C(CHCH3)CHCHCHCH]*": "C to 1 Al; C to 1 Ir (×4)"}, "along_the_path": {"before": {"eV_against_the_top_on_the_structures_mesh": -0.25, "parting_Ir1–C9_Å": 2.35, "bonded": "Ir to 2 Al and 2 Ir; C to 1 Ir (×2)"}, "top": {"eV_against_the_top_on_the_structures_mesh": 0.0, "parting_Ir1–C9_Å": 3.49, "bonded": "Ir to 2 Al and 2 Ir; C to 1 Ir (×3); C to 1 Al (×3)"}, "after": {"eV_against_the_top_on_the_structures_mesh": -0.09, "parting_Ir1–C9_Å": 3.72, "bonded": "Ir to 2 Al and 2 Ir; C to 1 Ir (×2); C to 1 Al (×2); C to 1 Al and 1 Ir (×2)"}}, "at_the_top": {"bonds_to_the_slab_Å": {"Ir1–Al(s)": [2.33, 2.34], "Ir1–Ir(s)": [2.6, 2.81], "C6–Ir(s)": [2.23], "C8–Al(s)": [2.37], "C9–Ir(s)": [2.35], "C11–Al(s)": [2.4], "C13–Ir(s)": [2.35], "C15–Al(s)": [2.45]}, "own_bonds_Å": {"C2–C6": 1.52, "C6–C8": 1.48, "C8–C9": 1.48, "C9–C11": 1.46, "C11–C13": 1.43, "C8–C15": 1.41, "C13–C15": 1.46}, "bader_charge_e": -1.82, "bader_charges_e": {"Ir1": -1.19, "C2": 0.03, "C6": -0.08, "C8": -0.16, "C9": -0.15, "C11": -0.24, "C13": -0.09, "C15": -0.19}, "work_function_eV": {"clean": 5.22, "with_it": 4.26}, "d_band_centre_of_the_bonded_atoms_when_clean_eV": -1.69, "largest_move_of_a_slab_atom_Å": 0.26, "wavenumbers_cm-1": "55i 74 80 111 122 147 175 213 220 237 283 321 422 462 553 602 630 668 708 749 763 837 874 910 957 973 988 1021 1036 1053 1129 1190 1240 1296 1329 1338 1358 1401 1425 1433 2892 2910 2941 2959 3014 3067 3074 3086", "structure_Å": "Ir1 0.00 0.00 1.50; C2 -0.38 5.04 2.86; H3 0.70 5.26 2.79; H4 -0.91 5.95 2.53; H5 -0.64 4.88 3.92; C6 -0.74 3.81 2.02; H7 -0.16 2.94 2.37; C8 -2.18 3.48 2.06; C9 -2.74 2.12 1.93; H10 -2.27 1.26 2.43; C11 -4.19 2.27 2.01; H12 -4.87 1.47 2.31; C13 -4.53 3.66 2.04; H14 -5.44 4.03 2.51; C15 -3.26 4.38 2.10; H16 -3.18 5.46 2.29; Al(s) 0.85 1.51 -0.08; Al(s) -1.19 -1.27 -0.05; Ir(s) -1.86 1.34 -0.12; Ir(s) 1.63 -1.12 -0.19; Ir(s) -0.13 3.84 -0.13; Al(s) -2.69 3.85 -0.22; Al(s) -4.48 1.25 -0.14; Ir(s) -5.33 3.79 -0.16"}}, "run_times": ["a search for a fragment's poses with the learned potential PET-MAD (80 atoms): 782 s on 16 vCPUs (Intel Xeon).", "a search for a step's saddles with the learned potential PET-MAD (80 atoms): 1,374 s on 16 vCPUs (Intel Xeon).", "rev-vdW-DF2 search for a saddle and its ends in our DFT code, with the learned potential PET-MAD choosing the steps (80 atoms): 964 s on 16 vCPUs (Intel Xeon).", "rev-vdW-DF2 relaxation of a slab in our DFT code (64 atoms): 18 s on 16 vCPUs (AMD EPYC).", "rev-vdW-DF2 single point on a slab in our DFT code, with a search for lower electronic states, 3 runs (64 to 80 atoms): 18 to 364 s each on 16 vCPUs (AMD EPYC, Intel Xeon).", "r²SCAN+rVV10 single point on a slab in our DFT code, with a search for lower electronic states, 2 runs (64 to 80 atoms): 67 to 136 s each on 16 vCPUs (AMD EPYC).", "optB88-vdW single point on a slab in our DFT code, with a search for lower electronic states, 2 runs (64 to 80 atoms): 24 to 31 s each on 16 vCPUs (AMD EPYC).", "RPBE single point on a slab in our DFT code, with a search for lower electronic states, 2 runs (64 to 80 atoms): 18 to 122 s each on 16 vCPUs (AMD EPYC, Intel Xeon).", "searches for saddles and their ends with a learned potential, and not DFT (80 atoms): 17 s on one shared H100.", "rev-vdW-DF2 force constants of an adsorbate by finite differences in our DFT code, 3 runs (80 atoms): 407 to 861 s each on 16 vCPUs (AMD EPYC, Intel Xeon)."]}